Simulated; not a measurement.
{"series": "decomposition of an adsorbed fragment, as the crystal changes (reaction: SiH₂* → SiH* + H*; face: (001)-2×1; cover of the other sites: none; strain: that of growth on Si; bridging neighbouring atoms of two dimers in one row (Si and Si))", "what_changes": "the crystal", "about": "These values are gathered from the members' own records, and the series may have further members that aren't given here. A pair of members is compared in the methods that have both. The methods disagree on it if two put it in opposite orders, each by more than any stated margin, and it's otherwise too close to tell if one is within that margin. Signs are counted likewise. A percentage is null where the mean size is within the margin. Agreement between methods doesn't show that they're right.", "quantities": [{"quantity": "the barrier from the lowest earlier minimum on the surface to the saddle, in eV", "methods_and_checks": ["Plane-wave PAW DFT on slabs in the DFT code, with no zero-point terms. A learned potential proposed the structures, r²SCAN+rVV10 converged them, and any other method is a single point on those. This sort of step missed our check against measurements. Against a barrier that we estimated from the measured lifetime of SiH₃ on Si(001) and an assumed prefactor, with zero-point terms added and the lowest of our mechanisms, r²SCAN+rVV10 was 0.34 eV too low (36% of its size). On the same structures the error was 0.34 eV (37%) in HSE06-D3(BJ), 0.53 eV (56%) in rev-vdW-DF2, 0.40 eV (43%) in RPBE. RPBE has no dispersion term, so can put a state that dispersion binds, as it does a large adsorbed molecule, far too high. The methods' agreement is therefore also counted without it."], "members": [{"member": "Si", "note": "Its own record lists a doubt.", "r²SCAN+rVV10": 1.02, "HSE06-D3(BJ)": 1.14, "rev-vdW-DF2": 0.75, "RPBE": 0.79}, {"member": "Si₀.₅Ge₀.₅", "note": "Its own record lists a doubt.", "r²SCAN+rVV10": 1.15, "HSE06-D3(BJ)": 1.22, "rev-vdW-DF2": 1.12, "RPBE": 1.17}], "agreement": {"margin": 0.03, "all methods but RPBE": {"on_each_member's_sign": {"agree": 2, "disagree": 0}, "on_each_pair's_order": {"agree": 1, "disagree": 0}}, "all methods": {"on_each_member's_sign": {"agree": 2, "disagree": 0}, "on_each_pair's_order": {"agree": 1, "disagree": 0}}, "HSE06-D3(BJ) against r²SCAN+rVV10": {"on_each_member's_sign": {"agree": 2, "disagree": 0}, "on_each_pair's_order": {"agree": 1, "disagree": 0}, "mean_difference": 0.095, "mean_absolute_difference_as_percent_of_the_mean_size": 8.8, "mean_absolute_difference_in_changes_between_members_as_percent_of_their_mean_size": 38.5}, "rev-vdW-DF2 against r²SCAN+rVV10": {"on_each_member's_sign": {"agree": 2, "disagree": 0}, "on_each_pair's_order": {"agree": 1, "disagree": 0}, "mean_difference": -0.15, "mean_absolute_difference_as_percent_of_the_mean_size": 13.8, "mean_absolute_difference_in_changes_between_members_as_percent_of_their_mean_size": 184.6}, "RPBE against r²SCAN+rVV10": {"on_each_member's_sign": {"agree": 2, "disagree": 0}, "on_each_pair's_order": {"agree": 1, "disagree": 0}, "mean_difference": -0.105, "mean_absolute_difference_as_percent_of_the_mean_size": 11.5, "mean_absolute_difference_in_changes_between_members_as_percent_of_their_mean_size": 192.3}}}, {"quantity": "the largest rise on the whole way from the reactants to the products, any desorption included, in eV", "methods_and_checks": ["Plane-wave PAW DFT on slabs in the DFT code, with no zero-point terms. A learned potential proposed the structures, r²SCAN+rVV10 converged them, and any other method is a single point on those. This sort of step missed our check against measurements. Against a barrier that we estimated from the measured lifetime of SiH₃ on Si(001) and an assumed prefactor, with zero-point terms added and the lowest of our mechanisms, r²SCAN+rVV10 was 0.34 eV too low (36% of its size). On the same structures the error was 0.34 eV (37%) in HSE06-D3(BJ), 0.53 eV (56%) in rev-vdW-DF2, 0.40 eV (43%) in RPBE. RPBE has no dispersion term, so can put a state that dispersion binds, as it does a large adsorbed molecule, far too high. The methods' agreement is therefore also counted without it."], "members": [{"member": "Si", "note": "Its own record lists a doubt.", "r²SCAN+rVV10": 1.02, "HSE06-D3(BJ)": 1.14, "rev-vdW-DF2": 0.75, "RPBE": 0.79}, {"member": "Si₀.₅Ge₀.₅", "note": "Its own record lists a doubt.", "r²SCAN+rVV10": 1.15, "HSE06-D3(BJ)": 1.22, "rev-vdW-DF2": 1.12, "RPBE": 1.17}], "agreement": {"margin": 0.03, "all methods but RPBE": {"on_each_member's_sign": {"agree": 2, "disagree": 0}, "on_each_pair's_order": {"agree": 1, "disagree": 0}}, "all methods": {"on_each_member's_sign": {"agree": 2, "disagree": 0}, "on_each_pair's_order": {"agree": 1, "disagree": 0}}, "HSE06-D3(BJ) against r²SCAN+rVV10": {"on_each_member's_sign": {"agree": 2, "disagree": 0}, "on_each_pair's_order": {"agree": 1, "disagree": 0}, "mean_difference": 0.095, "mean_absolute_difference_as_percent_of_the_mean_size": 8.8, "mean_absolute_difference_in_changes_between_members_as_percent_of_their_mean_size": 38.5}, "rev-vdW-DF2 against r²SCAN+rVV10": {"on_each_member's_sign": {"agree": 2, "disagree": 0}, "on_each_pair's_order": {"agree": 1, "disagree": 0}, "mean_difference": -0.15, "mean_absolute_difference_as_percent_of_the_mean_size": 13.8, "mean_absolute_difference_in_changes_between_members_as_percent_of_their_mean_size": 184.6}, "RPBE against r²SCAN+rVV10": {"on_each_member's_sign": {"agree": 2, "disagree": 0}, "on_each_pair's_order": {"agree": 1, "disagree": 0}, "mean_difference": -0.105, "mean_absolute_difference_as_percent_of_the_mean_size": 11.5, "mean_absolute_difference_in_changes_between_members_as_percent_of_their_mean_size": 192.3}}}, {"quantity": "the reaction energy, in eV", "methods_and_checks": ["Plane-wave PAW DFT on slabs in the DFT code, with no zero-point terms. A learned potential proposed the structures, r²SCAN+rVV10 converged them, and any other method is a single point on those. This sort of step missed our check against measurements. Against a barrier that we estimated from the measured lifetime of SiH₃ on Si(001) and an assumed prefactor, with zero-point terms added and the lowest of our mechanisms, r²SCAN+rVV10 was 0.34 eV too low (36% of its size). On the same structures the error was 0.34 eV (37%) in HSE06-D3(BJ), 0.53 eV (56%) in rev-vdW-DF2, 0.40 eV (43%) in RPBE. RPBE has no dispersion term, so can put a state that dispersion binds, as it does a large adsorbed molecule, far too high. The methods' agreement is therefore also counted without it."], "members": [{"member": "Si", "note": "Its own record lists a doubt.", "r²SCAN+rVV10": -0.42, "HSE06-D3(BJ)": -0.4, "rev-vdW-DF2": -0.58, "RPBE": -0.48}, {"member": "Si₀.₅Ge₀.₅", "note": "Its own record lists a doubt.", "r²SCAN+rVV10": -0.11, "HSE06-D3(BJ)": -0.05, "rev-vdW-DF2": 0.04, "RPBE": 0.12}], "agreement": {"margin": 0.03, "all methods but RPBE": {"on_each_member's_sign": {"agree": 1, "disagree": 1}, "on_each_pair's_order": {"agree": 1, "disagree": 0}}, "all methods": {"on_each_member's_sign": {"agree": 1, "disagree": 1}, "on_each_pair's_order": {"agree": 1, "disagree": 0}}, "HSE06-D3(BJ) against r²SCAN+rVV10": {"on_each_member's_sign": {"agree": 2, "disagree": 0}, "on_each_pair's_order": {"agree": 1, "disagree": 0}, "mean_difference": 0.04, "mean_absolute_difference_as_percent_of_the_mean_size": 15.1, "mean_absolute_difference_in_changes_between_members_as_percent_of_their_mean_size": 12.9}, "rev-vdW-DF2 against r²SCAN+rVV10": {"on_each_member's_sign": {"agree": 1, "disagree": 1}, "on_each_pair's_order": {"agree": 1, "disagree": 0}, "mean_difference": -0.005, "mean_absolute_difference_as_percent_of_the_mean_size": 58.5, "mean_absolute_difference_in_changes_between_members_as_percent_of_their_mean_size": 100.0}, "RPBE against r²SCAN+rVV10": {"on_each_member's_sign": {"agree": 1, "disagree": 1}, "on_each_pair's_order": {"agree": 1, "disagree": 0}, "mean_difference": 0.085, "mean_absolute_difference_as_percent_of_the_mean_size": 54.7, "mean_absolute_difference_in_changes_between_members_as_percent_of_their_mean_size": 93.5}}}]}